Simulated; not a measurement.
{"formula": "RhBiSb", "space_group": "P2_1/c", "property": "Bader charges", "method": {"name": "r²SCAN, with Bader's analysis of the density", "program": "our DFT code", "known_error": "In our tests on over 100 crystals, our DFT code's and VASP's mean charges of an element differed by 0.01 e in the median, and by about 0.3 e at most, in perchlorates, where our DFT code's match a calculation with all the electrons."}, "notes": ["A Bader charge is not an oxidation state: in a salt it's usually smaller, and in an alloy it also counts how the atoms share the space.", "Our own script averages the atoms' charges, and gives any maximum of the density on a bond between two like atoms of a non-metal or metalloid to those atoms.", "Electrons between the atoms, as in an electride, count as an atom's unless the density has a maximum there.", "The values leave out spin–orbit coupling."], "structure": {"cell": {"a": 6.564, "b": 5.801, "c": 7.582, "beta": 96.7}, "sites": [["Rh", "4e", 0.2145, 0, 0.1172], ["Bi", "4e", 0.4336, 0.7316, 0.8986], ["Sb", "4e", 0.0646, 0.1874, 0.3903]], "relaxed_in": "r²SCAN", "starting_structure": "a calculated one from the Alexandria database"}, "values": {"mean_charges_e": {"Rh": -0.58, "Bi": 0.27, "Sb": 0.31}, "mean_basin_volumes_Å3": {"Rh": 19.8, "Bi": 27.5, "Sb": 24.4}}, "ground_state": {"method": "r²SCAN", "program": "our DFT code", "energy_above_hull_meV_per_atom": 60, "magnetic_order": "none"}, "notes_on_the_results": {"notes": ["The remaining notes are on the crystal's structure and ground state.", "The crystal lies 60 meV per atom above another structure of this formula, one built by analogy with a form of RhSbAs, in space group P2_1/c too but with its atoms arranged differently."]}, "run_times": {"this_property": ["Our DFT code, r²SCAN single point with Bader charges (12 atoms, 336 k-points): 20 s on 16 vCPUs (Intel Xeon)."]}}